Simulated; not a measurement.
{"formula": "Ti4Co2Pt3", "space_group": "P-3m1", "property": "plasma frequency and Fermi velocity", "method": {"name": "r²SCAN", "program": "The DFT code and BoltzTraP2 26.3.1", "known_error": "In our tests on 28 metals, its plasma frequencies missed the measured ones by 13% in the median and were mostly too high, most of all in the magnets Fe and FeSn, at 1.7 and 2.6 times the measured."}, "notes": ["BoltzTraP2 interpolated the bands from 3085 irreducible k-points. The sums over the Fermi surface are at 300 K, without spin–orbit coupling. The plasma frequency is Drude's, unscreened. All electrons are taken to have one mean free path λ, which isn't calculated. Correlations that make electrons heavier are left out.", "These are the figures of the magnetic order that is given, and can change much with that order.", "The remaining notes are on the crystal's structure and ground state.", "r²SCAN puts the magnetic metals Cr, Fe and Co too low in energy beside many of their compounds, so one that has been made can seem unstable, most of all where that element is among its competing phases.", "r²SCAN can give a metal moments that are too large, or that the real one lacks, and can choose the wrong order."], "caution": "The crystal's structure or ground state is in some doubt; see the notes after the results.", "structure": {"cell": {"a": 4.358, "c": 8.125}, "sites": [["Ti", "2c", 0, 0, 0.3373], ["Ti", "2d", "1/3", "2/3", 0.1101], ["Co", "2d", "1/3", "2/3", 0.7842], ["Pt", "1a", 0, 0, 0], ["Pt", "2d", "1/3", "2/3", 0.4147]], "relaxed_in": "r²SCAN", "starting_structure": "a calculated one from the Alexandria database"}, "values": {"plasma_frequency_eV": 2.04, "rms_fermi_velocity_1e5_m_per_s": 2.19, "resistivity_times_mean_free_path_1e-16_ohm_m2": 27.9, "lowest_plasma_frequency_eV": 1.8, "highest_plasma_frequency_eV": 2.45, "resistivity_times_mean_free_path_along_best_axis_1e-16_ohm_m2": 19.1, "resistivity_times_mean_free_path_along_worst_axis_1e-16_ohm_m2": 36.3, "spin_polarisation_of_current_percent": 34}, "ground_state": {"method": "r²SCAN", "program": "dft", "energy_above_hull_meV_per_atom": 75, "magnetic_order": "ferromagnetic"}, "notes_on_the_results": {"notes": ["The plasma frequency is 1.80 eV in the ab plane and 2.45 along c, with a root mean square of 2.04.", "The resistivity times λ is 36.3 × 10⁻¹⁶ Ω m² in the ab plane and 19.1 along c, with a harmonic mean of 27.9.", "The mean plasma frequency is 1.67 eV for the majority spin and 1.17 eV for the minority spin, which add in squares. In these sums the two spins have 0.29 and 0.20 states per eV and atom, with root-mean-square velocities of 2.32 and 1.97 × 10⁵ m/s. With one relaxation time, the current's spin polarisation is 34%, in favour of the majority spin.", "The remaining notes are on the crystal's structure and ground state.", "The crystal's relaxation moved far from the starting structure.", "The crystal's relaxation began in space group C2/m with 9 atoms in the primitive cell, and ended within 0.03 Å of the higher symmetry of space group P-3m1."]}, "run_times": {"this_property": ["r²SCAN single point with band energies, 13 runs (9 atoms, 720 k-points, spin-polarised): from 28 s (bands at 148 k-points) to 49 s (bands at 530 k-points) on 16 vCPUs (AMD EPYC), summing to 8.6 min.", "BoltzTraP2, band interpolation and Boltzmann transport, 4 runs (9 atoms): from 5 s (11 bands, 148 irreducible k-points) to 66 s (12 bands, 3,085 irreducible k-points) on 4 vCPUs (AMD EPYC), summing to 87 s.", "Together these used 2.4 vCPU-hours."]}}